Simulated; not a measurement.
{"material": "amorphous Zr₃₆Ir₂₆Cu₂₁Ta₁₇", "nominal_atomic_percent": {"Cu": 21.0, "Ir": 26.0, "Ta": 17.0, "Zr": 36.0}, "how_its_cells_were_made": "The learned potential PET-MAD-S 1.6 cooled 6 melts of about 100 atoms (starting temperature 2500 to 2800 K) at 20 to 22 K/ps, with its pressure corrected to DFT's, to 45% of their starting temperature, and then to 300 K in a few ps. VASP, in r²SCAN at one k-point, without spin, then relaxed each glass's atoms and volume at 0 K. So fast a quench leaves more disorder than a real glass has, and the composition may really crystallise or unmix.", "cell": "Number 3 of 6. One cell's values scatter about the glass's.", "atoms_in_the_cell": {"Cu": 21, "Ir": 26, "Ta": 17, "Zr": 36}, "structure": {"method": "A learned potential's quench, relaxed in r²SCAN by VASP.", "cubic_cell_side_angstrom": 12.114, "positions_angstrom": {"Cu": [[1.28, 10.13, 6.95], [11.03, 8.26, 0.09], [8.72, 5.65, 2.53], [9.82, 9.94, 10.88], [9.42, 3.39, 11.52], [9.49, 8.03, 1.94], [5.25, 1.47, 3.45], [3.73, 7.49, 2.03], [3.47, 5.03, 10.3], [8.37, 2.26, 6.61], [4.87, 5.61, 3.54], [10.3, 3.79, 2.7], [8.72, 2.44, 1.4], [4.62, 2.31, 1.14], [1.5, 3.97, 11.52], [9.82, 10.5, 1.49], [5.32, 4.13, 11.78], [2.47, 8.75, 8.57], [5.43, 6.46, 0.1], [11.8, 9.16, 2.33], [2.03, 2.43, 1.2]], "Ir": [[10.52, 7.72, 9.62], [8.33, 7.66, 4.27], [0.59, 4.83, 1.78], [0.9, 0.77, 2.92], [7.61, 9.5, 1.0], [0.98, 2.12, 6.54], [3.84, 1.83, 7.4], [2.26, 9.51, 0.72], [11.39, 3.66, 10.04], [3.36, 3.31, 3.44], [0.14, 8.67, 5.07], [5.02, 0.14, 11.73], [5.98, 8.31, 10.54], [4.26, 6.08, 5.94], [7.72, 5.08, 0.07], [7.8, 1.86, 4.01], [11.54, 11.6, 9.81], [4.76, 10.92, 3.94], [8.37, 4.79, 7.45], [10.54, 2.12, 5.17], [2.18, 11.8, 11.17], [8.83, 2.66, 9.18], [6.2, 10.06, 8.34], [2.12, 6.12, 8.2], [4.41, 4.42, 8.03], [0.5, 5.93, 5.74]], "Ta": [[9.16, 11.93, 5.63], [2.25, 6.17, 3.8], [1.17, 7.24, 1.23], [7.95, 7.91, 8.68], [4.82, 8.33, 4.47], [1.78, 3.46, 8.72], [7.73, 9.55, 6.33], [2.54, 7.93, 6.0], [0.22, 7.77, 7.73], [6.34, 2.71, 8.18], [0.68, 1.61, 10.64], [11.57, 2.59, 0.77], [2.53, 4.16, 5.99], [5.25, 0.3, 8.89], [8.26, 7.46, 11.51], [10.06, 9.61, 4.32], [9.45, 5.4, 9.66]], "Zr": [[6.53, 3.76, 2.25], [8.18, 0.08, 8.44], [11.22, 4.21, 7.15], [3.01, 1.01, 4.94], [11.18, 6.51, 3.6], [3.25, 7.47, 11.21], [4.07, 10.4, 6.63], [10.47, 10.08, 7.6], [2.26, 9.68, 3.49], [10.9, 1.28, 7.94], [5.52, 3.5, 5.34], [7.13, 10.78, 10.94], [3.98, 10.23, 10.21], [0.74, 9.41, 10.46], [0.03, 11.76, 5.21], [3.32, 4.89, 1.2], [4.97, 9.69, 1.18], [1.9, 0.21, 8.34], [6.39, 5.44, 9.73], [0.47, 6.06, 10.3], [6.22, 0.44, 5.85], [3.28, 0.12, 1.75], [8.79, 4.28, 4.82], [6.85, 0.43, 1.6], [10.17, 0.67, 2.88], [0.54, 3.26, 3.96], [0.16, 11.52, 0.85], [4.74, 7.53, 8.23], [6.64, 7.18, 2.23], [6.97, 2.11, 11.09], [10.47, 5.62, 0.5], [3.71, 2.26, 10.61], [9.77, 0.68, 11.32], [9.8, 7.12, 6.47], [6.83, 6.48, 6.2], [7.34, 10.3, 3.54]]}}, "density": {"method": "The volume that VASP's r²SCAN gave after the learned potential's quench.", "known_error": "Against 31 measured amorphous metals it was 3% high on average, and its root-mean-square error in a change was 9%.", "g_per_cm3": 11.9}, "resistivity": {"method": "Calculated by the Kubo–Greenwood formula, in r²SCAN without spin, by our plane-wave PAW DFT code, at 500 eV on a shifted 3×3×3 mesh. The formula's delta function is broadened to a half-width of 0.1 eV at 1/e of its height. The conductivity is averaged over the axes. The structure is VASP's relaxed one, with no thermal motion, so the temperature enters only by the Fermi function. Spin–orbit coupling, localisation beyond the cell, and a real sample's impurities, voids and surfaces are left out.", "known_error": "It narrowly missed our bar on 93 measured amorphous metals with under 40% of Mn, Fe and Co. It was about 10% low on average, and the root-mean-square error of the logarithm was 26% (32% among films), against 53% for one constant. By a split made afterwards, the 71 that are based on transition metals give 21% against 28%, with 83% of clearly different pairs in the right order, where our bar is 85%. All ten that measure over 300 µΩ cm came out at 0.4 to 0.7 of that. Only one of the 93 held nitrogen, and none was a boride or phosphide of an early transition metal.", "at_300_k_microohm_cm": 167.0, "at_other_broadenings_microohm_cm": {"0.05 eV": 186.0, "0.2 eV": 163.0, "0.4 eV": 160.0}, "notes_on_the_results": {"cautions": ["Among the checked alloys that were calculated at 100 to 200 µΩ cm, one constant did as well as this method (22%), so a small difference from another such alloy may not be real."]}}, "density_of_states": {"method": "Our sums over the same levels, in r²SCAN without spin, by our plane-wave PAW DFT code, each broadened by exp(−x²/s²) with s = 0.15 eV, and counting both spins.", "known_error": "It wasn't checked against measurements. A measured Sommerfeld coefficient is larger than the bare one, by the electrons' coupling to vibrations and spins.", "at_the_fermi_level_per_ev_and_atom": 0.74}, "run_times": ["r²SCAN ground state and Kubo–Greenwood sums in our DFT code (100 atoms): 463 s on 16 vCPUs (AMD EPYC)."]}